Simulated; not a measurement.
{"formula": "CoCu2Al8", "space_group": "C2/m", "property": "orbital make-up of the electronic states", "method": {"name": "r²SCAN, with Löwdin's projections of the states", "program": "our DFT code", "known_error": "In our tests on 61 crystals, our DFT code and VASP agreed within 0.05 eV on a centre and 1 point on a share nine times in ten, but another choice of orbitals often changes a share by 10 to 60% of itself, and typically moves a centre by 0.1 eV, or by 0.3 for an early metal's d and 0.7 for a metal's p."}, "notes": ["Our DFT code projects the states on free atoms' orbitals, made orthogonal by Löwdin's method, and our own script averages over energy, so counts and shares are approximate.", "A shell's centre is the mean energy of the middle 80% of its filled states, over all its element's atoms, and its marks are the means around their 10% and 90% points. Its count includes its share of the bonds, so a formally empty shell has one too.", "Energies are from the Fermi level, and states are counted down to −12 eV, or −17 for Al 3p. A shell may have gaps between its marks, so its centre is a mean and needn't be a level. Weight in a distant band can pull a mark far out, and the centre too.", "Densities of states are of both spins, and are converged to about 5%, except beside narrow peaks and in dips. Those at the Fermi level are averaged over about 0.1 eV, so beside a steep edge they take in its tail.", "The rest of the states lies in shells that aren't named, such as most elements' outer s, or in no orbital, as between the atoms. Most metals' empty p shells aren't projected on, so their neighbours' counts and shares take in part of that weight.", "The remaining notes are on the crystal's structure and ground state.", "r²SCAN puts the magnetic metals Cr, Fe and Co too low in energy beside many of their compounds, so one that has been made can seem unstable, most of all where that element is among its competing phases."], "structure": {"cell": {"a": 16.434, "b": 4.081, "c": 5.052, "beta": 106.75}, "sites": [["Co", "2a", 0, 0, 0], ["Cu", "4i", 0.3187, 0, 0.2583], ["Al", "4i", 0.0862, 0, 0.4629], ["Al", "4i", 0.1472, 0, 1.014], ["Al", "4i", 0.2646, 0, 0.6845], ["Al", "4i", 0.4692, 0, 0.2128]], "relaxed_in": "r²SCAN", "starting_structure": "a calculated one from the Alexandria database"}, "values": {"filled_shells": {"Co 3d": {"electrons_per_atom": 8.2, "centre_eV": -2.11, "lower_mark_eV": -3.5, "upper_mark_eV": -1.0}, "Cu 3d": {"electrons_per_atom": 9.7, "centre_eV": -4.38, "lower_mark_eV": -5.3, "upper_mark_eV": -3.3}, "Al 3p": {"electrons_per_atom": 2.2, "centre_eV": -4.38, "lower_mark_eV": -8.7, "upper_mark_eV": -1.0}}, "states_at_the_fermi_level_per_eV_per_atom": 0.24, "mean_states_per_eV_per_atom_in_ranges_from_the_fermi_level": {"−1.5 to 0 eV": 0.34, "−0.3 to 0 eV": 0.27, "0 to 0.3 eV": 0.28, "0 to 1.5 eV": 0.36}, "shares_at_the_fermi_level_percent": {"Al 3p": 53, "Co 3d": 12, "Cu 3d": 5, "the rest": 30}, "states_at_the_fermi_level_per_eV_per_atom_of_its_element": {"Co 3d": 0.31, "Cu 3d": 0.068, "Al 3p": 0.17}}, "ground_state": {"method": "r²SCAN", "program": "our DFT code", "energy_above_hull_meV_per_atom": 108, "magnetic_order": "none"}, "notes_on_the_results": {"notes": ["Within 1.5 eV of the Fermi level the density of states, per eV and atom and averaged over about 0.1 eV, is highest (0.65) at the lower end of that range. Within 1.5 eV of the Fermi level it is lowest (0.24) at the Fermi level."]}, "run_times": {"this_property": ["Our DFT code, r²SCAN single point with density of states (11 atoms, 648 k-points, 4,046-point k-mesh for the density of states): 50 s on 16 vCPUs (AMD EPYC)."]}}